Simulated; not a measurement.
{"material": "amorphous Zr₀.₈Mg₀.₂O₁.₈ on monolayer MoS₂", "family": "amorphous insulators on monolayer channels", "design": {"channel": "MoS2", "host": "Zr", "guest": "Mg", "share": 0.2, "nitrogen": 0}, "what": "band alignment of amorphous Zr₀.₈Mg₀.₂O₁.₈ and monolayer MoS₂, as the mean of 16 stacks", "method": "A stack is periodic, with one perfect trigonal prismatic sheet of 12 formula units between the two faces of a film of the insulator. The film was melted and quenched alone by the learned potential PET-MAD, with every mass set to 25 u, and four hydrogens on each face, which extra anions balance (two H₂O in an oxide). Restraints kept it within 21 Å, the anions apart, and each hydrogen on an anion near its face. That potential, with D3's dispersion, laid the sheet on the film and set the stack's height. Then r²SCAN+rVV10 relaxed its atoms for up to about eight steps at Γ, and r²SCAN at one other k-point lined up the sheet and the film's middle by the potentials at their atoms. The insulator's edges are medians over 6 cells of the glass alone, which PET-MAD quenched and r²SCAN relaxed. They are from PBE0 with 1/ε∞ of exact exchange, in one snapshot of PET-MAD's zero-point and 300 K vibrations. The sheet is cut from the 2H crystal, as r²SCAN+rVV10 relaxes that. Its edges are the free sheet's in HSE06, each moved as spin–orbit coupling moves r²SCAN's. The code is our DFT code, but for the crystal, the spin–orbit shifts and the glass's ε∞, which are VASP's. The optical permittivity is from r²SCAN in VASP.", "check_against_measurements": {"summary": "This method failed its check, against 20 barriers for holes by photoemission on MoS₂ and WS₂ of one or more layers. A change of insulator was 1.31 eV off (root mean square), where 0.5 was allowed and predicting no change gives 1.28. The values were 1.0 eV off, and the worst, one each of TiO₂ and ZnO, 2.5 eV. Three changes of channel on silica were 0.95 eV off, against 0.57. Six conduction edges by internal photoemission were from 0.4 eV too low to 1.4 eV too high. These figures are from before hydrogen was tethered to the anions in the melt. The channel's gap, which the barrier for electrons subtracts, is unchecked, as are the density, the permittivity and the bonds.", "properties": {}}, "caveats": ["The barriers rest on the dipoles of the film's faces, which the potential and the assumed amount of hydrogen set, and the standard errors leave that out. The potential feels no long-range field, and nothing keeps a film unpolarised. So a stack's barriers are for the film's middle, between faces whose own can differ by 2 eV. An insulator that is grown on a sheet may meet it quite differently, and its screening of the sheet's gap isn't included.", "A stack has a gap if r²SCAN gives it over 0.3 eV at its one k-point. The others are averaged in, and the mean is unsound if they are the majority.", "By our own rule, a cell is partly crystallised if its cations' strongest Bragg peak is over half a perfect crystal's. Glassy ones have 0.15 to 0.4 of it, and some lie between.", "The hybrid's gaps of these glasses can miss those of real films by about 2 eV either way. Silica's is 9.9 eV against a measured 8.9 (Afanas'ev and Stesmans, 2000).", "The quick quench leaves defects in some films, such as molecules of water, or silicon with under four anions."], "against_photoemission": "This very pair wasn't compared. In the check's ZrO₂ on monolayer MoS₂, the barrier for holes is 1.51 eV below one group's measured value. In the check's ZrO₂ on multilayer MoS₂, the barrier for holes is 0.23 eV above one group's measured value. Those two groups' measurements conflict by about 1.7 eV, once the calculated change with thickness is allowed for. This design may miss by another amount.", "percent_of_stacks_with_a_gap": 100.0, "channel_gap_ev": 2.088, "values": {"electron_barrier_ev": 2.257, "hole_barrier_ev": 1.531, "insulator_gap_ev": 5.876, "density_g_cm3": 4.892, "optical_permittivity": 4.173}, "standard_errors_of_sampling": {"electron_barrier_ev": 0.09, "hole_barrier_ev": 0.08, "insulator_gap_ev": 0.097, "density_g_cm3": 0.046, "optical_permittivity": 0.053}, "standard_deviation_between_stacks_ev": 0.235, "with_the_glass_edges_from": {"r2scan": {"electron_barrier_ev": 1.698, "hole_barrier_ev": 0.559}, "hse06": {"electron_barrier_ev": 2.052, "hole_barrier_ev": 1.284}, "dielectric_dependent_pbe0_at_rest": {"electron_barrier_ev": 2.398, "hole_barrier_ev": 1.643}}, "partly_crystallised_but_counted_with_the_rest": {"stacks": "1 of 16", "cells_of_the_glass": "0 of 6"}, "estimate_for_four_sheets": {"how": "No such stack was calculated. Four free sheets' edges are placed by the potentials at their outermost sheet's atoms, in the monolayer's line-up. They are from a 6×6 k-mesh, which can widen the gap by about 0.1 eV.", "electron_barrier_ev": 2.265, "hole_barrier_ev": 2.071, "channel_gap_ev": 1.541}, "definitions": "The barrier for holes is the channel's valence edge less the insulator's, and that for electrons is the insulator's conduction edge less the channel's. By our own rule, the glass's valence edge passes over one filled level for every 20 anions, which in oxides usually puts it 0.2 to 0.7 eV under the highest, and with nitrogen can put it further. Its conduction edge passes over up to as many empty levels that are spread over fewer than ten atoms.", "run_times": ["r²SCAN and HSE06 on the channel in our DFT code, 2 runs (3 to 12 atoms): 8 to 30 s each on 16 vCPUs (AMD EPYC, Intel Xeon).", "melt, quench and vibrations of the glass with PET-MAD, 6 runs (98 atoms): 1,348 to 2,539 s each on 4 vCPUs (AMD EPYC).", "r²SCAN relaxation of the glass in our DFT code, 6 runs (98 atoms): 128 to 372 s each on 16 vCPUs (AMD EPYC, Intel Xeon).", "levels of the glass in our DFT code, once with HSE06 and twice with dielectric-dependent PBE0, 6 runs (98 atoms): 221 to 658 s each on 16 vCPUs (AMD EPYC, Intel Xeon).", "melt and quench of the film with PET-MAD, 16 runs (124 atoms): 1,217 to 3,455 s each on 4 vCPUs (AMD EPYC, Intel Xeon).", "relaxation of the sheet on the film with PET-MAD and D3, 16 runs (160 atoms): 345 to 771 s each on 4 vCPUs (AMD EPYC, Intel Xeon).", "r²SCAN+rVV10 relaxation of the stack in our DFT code, 16 runs (160 atoms): 58 to 186 s each on 16 vCPUs (AMD EPYC, Intel Xeon)."]}